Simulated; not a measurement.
{"stack_from_the_bottom_up": "Ir(111) | IrAl(110)", "subject": "The electrical resistance and the adhesion of a clean, sharp join of two conductors, as at the floor of a via in a chip's wiring.", "series": ["Sharp joins with Ir(111) (what changes is the other conductor, and with it the match of the lattices)", "Sharp joins with IrAl(110) (what changes is the other conductor, and with it the match of the lattices)"], "method": {"structure": "Plane-wave PAW r²SCAN in our DFT code, at 0 K, with a smooth cutoff centred on 570 eV and no spin–orbit coupling. The slab has 155 atoms and 99 Å², with vacuum beyond it and a dipole correction. Its crystals share one plane lattice, at which each bulk was relaxed along the normal. Each lead's outer planes keep that bulk's spacing, and the upper ones move as one block. The rest was relaxed with 8 k-points in the plane and 0.2 eV of Gaussian smearing, without spin.", "search": "The learned potentials PET-MAD-XS and PET-MAD proposed forms, in 360 relaxations and short anneals. Those varied each crystal's translation and twin, and the number of each lead's atoms at its face (by whole formula units), which come from or go to its bulk. 2 of 2 independent searches ended within 0.01 J/m² of PET-MAD's lowest. r²SCAN relaxed 3 forms, and the lowest that kept both leads' crystals whole is given. The faces, their terminations and orientation, and the repeat were chosen, and not searched. The interfaces were kept sharp, so mixing and reaction weren't tried.", "resistance": "Landauer transmission at zero bias between two semi-infinite perfect crystals, from plane-wave PAW DFT in our DFT code, in r²SCAN, PBEsol, LAK (the meta-GGA of Lebeda, Aschebrock and Kümmel) and PBEsol+SOC (with spin–orbit coupling), all on one structure. The junction's potential comes from a slab of 310 atoms, with about 15 Å or more of each crystal, k-points that span 38 Å or more, a Gaussian smearing of 0.1 eV and no search for lower electronic states. Each crystal's potential comes from a bulk run of its own. The plane waves fade out smoothly around 570 eV in r²SCAN, 330 eV in PBEsol, 570 eV in LAK and 330 eV in PBEsol+SOC. The conductance per area, G, is averaged over the electrons' energies at 300 K, with the atoms at rest, and is summed over 58 inequivalent k-points in r²SCAN, on a fixed mesh of 14×8. With G₁ and G₂ the perfect crystals' ballistic conductances, the specific resistance is 1/G − (1/G₁ + 1/G₂)/2, a formula that takes the arriving electrons' directions to be randomised. 1 fΩ m² is 10⁻¹⁵ Ω m².", "adhesion": "The work of adhesion parts two materials. A bare lead is left with a perfect, pure face, for which any atoms come from or go to its bulk. Each half keeps the stack's plane lattice, and was shaken and relaxed by r²SCAN, with no search for reconstructions. The energies are single points with 18 k-points and 0.15 eV of smearing, extrapolated to none, each with a search for lower electronic states, which tries other magnetic orders in r²SCAN only. PBEsol and RPBE use r²SCAN's structures, scaled evenly to their own mean volume of the two leads."}, "checks_and_errors": {"resistance": "This method missed its lab check. On sharp joins of 27 pairs of elemental metals, the main method differed from the resistances measured in cold, mostly sputtered multilayers by a factor of 1.8 on average, with 16 too high, and several off by over threefold. A magnet counted by a quarter of the sum of its two spins' resistances. Without the 4 pairs that mix most in those samples the mean factor was 1.6. Where two pairs' measurements differ by over 75%, it ordered them rightly 83% of the time. Through a layer of h-BN it was many orders of magnitude under the one measurement, whose transferred sheet may not have been in clean contact. We found no usable measurement for a conducting liner, a residue or a compound's join. As a second code, SIESTA with TBtrans repeated 88 of our smaller junctions in PBEsol, on the same structures and by the same formula. Of those, 53 had a liner or residue, and 81 were drawn at random. It gave no result on 2 more. It hadn't finished 2 more. Our DFT code's whole resistance differed from SIESTA's by a median 1.9%, and by at most 17%.", "adhesion": "Works of adhesion missed our lab check, on 12 similar pairs, nearly all with Cu. Clean cells at 0 K differed from the measurements, most of which were made hot, by 99% of their size on average (10 too high).", "our_tests_of_these_stacks": "In 12 stacks, longer leads with refined k-points moved the resistance by under 4%, but by 9% through graphene. In eight, denser k-points moved the work by under 1%. Relaxing 4 Å more of each lead moved the work by up to 3%, and the resistance by up to 4% in six joins and by 5, 9 and 21% through three crystalline films. In 12 joins drawn at random, a search of twice the effort from another seed found a form over 0.01 J/m² lower once, by 0.02 J/m². Another orientation can change both values far more. ", "limits": "A real join is often rough, mixed or contaminated. A small repeat has no widely spaced misfit dislocations, and fixes the crystals' orientation and strain."}, "layers_in_r²SCAN": {"lower Ir": {"crystal": "fcc", "surface_cells": 15, "principal_strains_in_the_plane_percent": [1.9, 0.9], "strain_along_the_normal_percent": -0.7}, "upper IrAl": {"crystal": "CsCl type", "surface_cells": 8, "principal_strains_in_the_plane_percent": [-0.8, -1.8], "strain_along_the_normal_percent": 1.0, "least_angle_between_its_closest_rows_and_those_of_the_crystal_below_deg": 0}, "atoms_added_to_the_lower_and_the_upper_lead's_perfect_face": [0, 0]}, "resistance": {"by_method": {"r²SCAN": {"specific_resistance_fOhm_m2": 4.55, "conductance_per_fOhm_m2": 0.1564, "perfect_crystal's_ballistic_conductance_per_fOhm_m2": {"lower Ir": 1.85, "upper IrAl": 0.318}, "percent_of_channels_reflected": {"lower Ir": 91.5, "upper IrAl": 50.8}, "percent_that_must_reflect_for_want_of_a_channel_at_the_same_wavevector_of_this_cell": {"lower Ir": 83.0, "upper IrAl": 0.0}, "change_in_the_resistance_on_every_other_k_point_percent": -3.5}, "PBEsol": {"specific_resistance_fOhm_m2": 4.14, "conductance_per_fOhm_m2": 0.1695, "perfect_crystal's_ballistic_conductance_per_fOhm_m2": {"lower Ir": 1.87, "upper IrAl": 0.334}, "percent_of_channels_reflected": {"lower Ir": 91.0, "upper IrAl": 49.3}, "percent_that_must_reflect_for_want_of_a_channel_at_the_same_wavevector_of_this_cell": {"lower Ir": 82.0, "upper IrAl": 0.0}, "change_in_the_resistance_on_every_other_k_point_percent": -1.1}, "LAK": {"specific_resistance_fOhm_m2": 5.55, "conductance_per_fOhm_m2": 0.1326, "perfect_crystal's_ballistic_conductance_per_fOhm_m2": {"lower Ir": 1.82, "upper IrAl": 0.29}, "percent_of_channels_reflected": {"lower Ir": 92.7, "upper IrAl": 54.3}, "percent_that_must_reflect_for_want_of_a_channel_at_the_same_wavevector_of_this_cell": {"lower Ir": 84.0, "upper IrAl": 0.0}, "change_in_the_resistance_on_every_other_k_point_percent": -3.2}, "PBEsol+SOC": {"specific_resistance_fOhm_m2": 4.65, "conductance_per_fOhm_m2": 0.1532, "perfect_crystal's_ballistic_conductance_per_fOhm_m2": {"lower Ir": 1.78, "upper IrAl": 0.314}, "percent_of_channels_reflected": {"lower Ir": 91.4, "upper IrAl": 51.2}, "percent_that_must_reflect_for_want_of_a_channel_at_the_same_wavevector_of_this_cell": {"lower Ir": 82.0, "upper IrAl": 0.0}, "change_in_the_resistance_on_every_other_k_point_percent": 0.4}}, "range_across_methods_as_percent_of_their_mean": 29.8, "what_it_adds_to_a_via_of_10_by_10_nm_in_r²SCAN_ohm": 45.5, "specific_resistance_if_the_join_scattered_every_electron_at_random_from_r²SCAN's_leads_fOhm_m2": 1.84}, "adhesion": {"lower Ir | upper IrAl": {"work_of_adhesion_J_m2": {"r²SCAN": 4.1, "PBEsol": 4.33, "RPBE": 3.38}, "work_functions_of_the_parted_faces_in_r²SCAN_eV": {"lower half": 5.53, "upper half": 5.09}}}, "with_copper_for_comparison": {"Cu(111) | Ir(111)": {"specific_resistance_fOhm_m2": {"r²SCAN": 0.486, "PBEsol": 0.488, "LAK": 0.503, "PBEsol+SOC": 0.496}, "work_of_adhesion_J_m2": {"r²SCAN": 3.39, "PBEsol": 3.57, "RPBE": 2.62}}, "Cu(111) | IrAl(110)": {"specific_resistance_fOhm_m2": {"r²SCAN": 5.2, "PBEsol": 4.75, "LAK": 6.27, "PBEsol+SOC": 5.09}, "work_of_adhesion_J_m2": {"r²SCAN": 3.13, "PBEsol": 3.31, "RPBE": 2.43}}}, "bonds_and_charges_in_r²SCAN": {"lower Ir | upper IrAl": {"spacing_of_the_two_first_layers_A": 2.25, "their_ranges_of_heights_A": [0.24, 0.2], "pairs_of_the_two_materials": {"Ir-Al": {"shortest_A": 2.54, "within_3.14_A": {"per_nm2": 22.3, "mean_A": 2.69}}, "Ir-Ir": {"shortest_A": 2.68, "within_3.38_A": {"per_nm2": 24.3, "mean_A": 2.85}}}, "atoms_at_the_interface": {"lower Ir": {"Ir": {"atoms": 15, "mean_bader_charge_e": -0.34}}, "upper IrAl": {"Ir": {"atoms": 8, "mean_bader_charge_e": -1.87}, "Al": {"atoms": 8, "mean_bader_charge_e": 2.3}}}}, "the leads' deeper relaxed planes": {"lower Ir": {"Ir": {"atoms": 30, "mean_bader_charge_e": 0.01}}, "upper IrAl": {"Ir": {"atoms": 16, "mean_bader_charge_e": -2.24}, "Al": {"atoms": 16, "mean_bader_charge_e": 2.34}}}, "net_bader_charge_e_per_nm2": {"lower Ir": -4.9, "upper IrAl": 4.9}}, "structure": {"about": "The relaxed slab. Its first 30 atoms and its next 32 are perfect crystal, which the lower and the upper lead continue.", "cell_A": [[7.263, 0.0, 0.0], [2.5066, 13.588, 0.0], [0.0, 0.0, 33.0]], "atoms_A": [["Ir", 4.114, 4.847, 8.704], ["Ir", 6.702, 5.753, 8.704], ["Ir", 2.027, 6.659, 8.704], ["Ir", 4.615, 7.565, 8.704], ["Ir", 7.203, 8.47, 8.704], ["Ir", 2.528, 9.376, 8.704], ["Ir", 5.116, 10.282, 8.704], ["Ir", 7.705, 11.188, 8.704], ["Ir", 3.03, 12.094, 8.704], ["Ir", 5.618, 13.0, 8.704], ["Ir", 5.699, 0.318, 8.704], ["Ir", 1.024, 1.224, 8.704], ["Ir", 3.612, 2.129, 8.704], ["Ir", 6.201, 3.035, 8.704], ["Ir", 1.526, 3.941, 8.704], ["Ir", 5.142, 6.059, 6.5], ["Ir", 7.73, 6.965, 6.5], ["Ir", 3.055, 7.87, 6.5], ["Ir", 5.644, 8.776, 6.5], ["Ir", 8.232, 9.682, 6.5], ["Ir", 3.557, 10.588, 6.5], ["Ir", 6.145, 11.494, 6.5], ["Ir", 8.733, 12.4, 6.5], ["Ir", 4.058, 13.306, 6.5], ["Ir", 4.14, 0.624, 6.5], ["Ir", 6.728, 1.529, 6.5], ["Ir", 2.053, 2.435, 6.5], ["Ir", 4.641, 3.341, 6.5], ["Ir", 7.229, 4.247, 6.5], ["Ir", 2.554, 5.153, 6.5], ["Ir", 7.183, 0.839, 23.964], ["Ir", 2.362, 4.236, 23.964], ["Ir", 4.805, 7.633, 23.964], ["Ir", 7.247, 11.03, 23.964], ["Ir", 4.837, 12.728, 23.964], ["Ir", 4.773, 2.537, 23.964], ["Ir", 7.215, 5.934, 23.964], ["Ir", 2.394, 9.331, 23.964], ["Al", 2.346, 1.688, 23.964], ["Al", 4.789, 5.085, 23.964], ["Al", 7.231, 8.482, 23.964], ["Al", 2.41, 11.879, 23.964], ["Al", 4.757, -0.011, 23.964], ["Al", 7.199, 3.386, 23.964], ["Al", 2.378, 6.783, 23.964], ["Al", 4.821, 10.18, 23.964], ["Ir", 1.141, 2.537, 26.102], ["Ir", 3.584, 5.934, 26.102], ["Ir", 6.026, 9.331, 26.102], ["Ir", 8.468, 12.728, 26.102], ["Ir", 3.551, 0.839, 26.102], ["Ir", 5.994, 4.236, 26.102], ["Ir", 8.436, 7.633, 26.102], ["Ir", 3.616, 11.03, 26.102], ["Al", 3.567, 3.386, 26.102], ["Al", 6.01, 6.783, 26.102], ["Al", 8.452, 10.18, 26.102], ["Al", 1.125, -0.011, 26.102], ["Al", 5.978, 1.688, 26.102], ["Al", 1.157, 5.085, 26.102], ["Al", 3.6, 8.482, 26.102], ["Al", 6.042, 11.879, 26.102], ["Ir", 0.996, 1.268, 15.234], ["Ir", 3.626, 2.114, 15.232], ["Ir", 6.194, 3.036, 15.24], ["Ir", 1.554, 3.89, 15.262], ["Ir", 4.123, 4.813, 15.28], ["Ir", 6.729, 5.687, 15.326], ["Ir", 2.035, 6.606, 15.291], ["Ir", 4.658, 7.558, 15.463], ["Ir", 7.212, 8.452, 15.277], ["Ir", 2.524, 9.405, 15.469], ["Ir", 5.098, 10.318, 15.281], ["Ir", 7.683, 11.271, 15.343], ["Ir", 2.994, 12.128, 15.278], ["Ir", 5.583, 13.079, 15.272], ["Ir", 5.682, 0.335, 15.245], ["Ir", 2.077, 2.416, 13.044], ["Ir", 4.658, 3.334, 13.081], ["Ir", 7.26, 4.23, 13.061], ["Ir", 2.582, 5.141, 13.103], ["Ir", 5.16, 6.053, 13.101], ["Ir", 7.746, 6.951, 13.127], ["Ir", 3.062, 7.856, 13.131], ["Ir", 5.644, 8.766, 13.143], ["Ir", 8.227, 9.666, 13.131], ["Ir", 3.55, 10.569, 13.126], ["Ir", 6.132, 11.484, 13.11], ["Ir", 8.736, 12.386, 13.078], ["Ir", 4.047, 13.293, 13.084], ["Ir", 4.151, 0.609, 13.048], ["Ir", 6.728, 1.517, 13.07], ["Ir", 3.096, 3.636, 10.879], ["Ir", 5.683, 4.55, 10.884], ["Ir", 1.006, 5.456, 10.893], ["Ir", 3.599, 6.362, 10.895], ["Ir", 6.174, 7.268, 10.906], ["Ir", 1.509, 8.168, 10.9], ["Ir", 4.079, 9.071, 10.911], ["Ir", 6.677, 9.973, 10.896], ["Ir", 9.252, 10.875, 10.902], ["Ir", 4.584, 11.775, 10.884], ["Ir", 7.165, 12.684, 10.884], ["Ir", 7.255, -0.003, 10.873], ["Ir", 2.578, 0.91, 10.872], ["Ir", 5.176, 1.815, 10.87], ["Ir", 0.5, 2.73, 10.873], ["Ir", 6.007, 9.289, 17.636], ["Ir", 8.487, 12.676, 17.615], ["Ir", 1.126, 2.556, 17.616], ["Ir", 3.586, 6.013, 17.617], ["Ir", 8.472, 7.697, 17.629], ["Ir", 3.616, 10.958, 17.63], ["Ir", 3.556, 0.823, 17.619], ["Ir", 5.971, 4.287, 17.602], ["Al", 8.424, 10.177, 17.516], ["Al", 3.666, 13.546, 17.434], ["Al", 3.537, 3.411, 17.455], ["Al", 6.042, 6.792, 17.517], ["Al", 3.606, 8.484, 17.585], ["Al", 6.054, 11.84, 17.437], ["Al", 5.981, 1.683, 17.458], ["Al", 1.143, 5.125, 17.453], ["Ir", 7.25, 11.021, 19.724], ["Ir", 7.189, 0.832, 19.687], ["Ir", 2.352, 4.249, 19.696], ["Ir", 4.809, 7.632, 19.766], ["Ir", 2.394, 9.332, 19.77], ["Ir", 4.848, 12.715, 19.696], ["Ir", 4.767, 2.542, 19.687], ["Ir", 7.214, 5.944, 19.719], ["Al", 2.425, 11.879, 19.689], ["Al", 2.345, 1.688, 19.649], ["Al", 4.775, 5.086, 19.68], ["Al", 7.234, 8.482, 19.72], ["Al", 4.826, 10.182, 19.718], ["Al", 4.769, -0.013, 19.658], ["Al", 7.185, 3.39, 19.655], ["Al", 2.376, 6.783, 19.713], ["Ir", 8.467, 12.73, 21.825], ["Ir", 1.141, 2.537, 21.816], ["Ir", 3.584, 5.928, 21.839], ["Ir", 6.028, 9.334, 21.847], ["Ir", 3.616, 11.036, 21.842], ["Ir", 3.552, 0.839, 21.816], ["Ir", 5.995, 4.234, 21.823], ["Ir", 8.436, 7.629, 21.847], ["Al", 1.127, -0.007, 21.822], ["Al", 3.567, 3.383, 21.822], ["Al", 6.014, 6.777, 21.855], ["Al", 8.449, 10.186, 21.856], ["Al", 6.04, 11.885, 21.838], ["Al", 5.979, 1.688, 21.817], ["Al", 1.159, 5.079, 21.838], ["Al", 3.6, 8.481, 21.863]]}, "run_times": ["r²SCAN relaxation of a bulk crystal, in our DFT code (1 atoms): 6 s on 8 vCPUs (AMD EPYC).", "r²SCAN relaxation of a bulk crystal, in our DFT code (2 atoms): 9 s on 16 vCPUs (AMD EPYC).", "r²SCAN relaxation of the bulk crystals on their common plane lattice, in our DFT code (1 atoms): 73 s on 16 vCPUs (AMD EPYC).", "search for the stack's forms with the learned potentials PET-MAD-XS and PET-MAD, 2 runs (155 atoms): 532 to 716 s each on 16 vCPUs (AMD EPYC, Intel Xeon).", "r²SCAN relaxation of the stack, in our DFT code, 3 runs (154 to 155 atoms): 255 to 1,073 s each on 32 vCPUs (AMD EPYC, Intel Xeon).", "r²SCAN single point of a strained bulk crystal, in our DFT code (1 atoms): 61 s on 16 vCPUs (AMD EPYC).", "r²SCAN single point, in our DFT code (155 atoms): 105 s on one H100.", "r²SCAN relaxation of one of the parted halves, in our DFT code, 2 runs (75 to 80 atoms): 366 to 1,290 s each on 16 vCPUs (Intel Xeon).", "r²SCAN single point, in our DFT code, 2 runs (75 to 80 atoms): 621 to 2,459 s each on 16 vCPUs (AMD EPYC).", "PBEsol relaxation of a bulk crystal, in our DFT code (1 atoms): 5 s on 8 vCPUs (AMD EPYC).", "PBEsol relaxation of a bulk crystal, in our DFT code (2 atoms): 21 s on 16 vCPUs (Intel Xeon).", "PBEsol single point, in our DFT code, 2 runs (75 to 80 atoms): 281 to 498 s each on 16 vCPUs (AMD EPYC).", "RPBE relaxation of a bulk crystal, in our DFT code (1 atoms): 5 s on 8 vCPUs (AMD EPYC).", "RPBE relaxation of a bulk crystal, in our DFT code (2 atoms): 15 s on 16 vCPUs (AMD EPYC).", "RPBE single point, in our DFT code, 2 runs (75 to 80 atoms): 748 to 3,350 s each on 16 vCPUs (Intel Xeon).", "PBEsol single point, in our DFT code (155 atoms): 43 s on one H100.", "RPBE single point, in our DFT code (155 atoms): 40 s on one H100.", "r²SCAN transmission in our DFT code (310 atoms): 264 s on one H100.", "PBEsol transmission in our DFT code (310 atoms): 144 s on one H100.", "LAK transmission in our DFT code (310 atoms): 239 s on one H100.", "PBEsol+SOC transmission in our DFT code (310 atoms): 991 s on one H100."]}